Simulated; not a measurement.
{"formula": "Bi4Ge3O12", "space_group": "I-43d", "property": "the electronic and static permittivities, Born charges and optical vibrations at Γ", "method": {"name": "the dielectric response, starting from the crystal as relaxed in r²SCAN+D4", "program": "our DFT code", "run_in": "r²SCAN+D4", "as_run": ["Our DFT code calculated the response to a field by perturbation theory in r²SCAN, and the vibrations at Γ from displacements in r²SCAN+D4, for the relaxed crystal."], "by_quantity": ["birefringence: r²SCAN, of the electrons alone, at long wavelengths; in size", "electronic permittivity: r²SCAN", "refractive index: r²SCAN, of the electrons alone, at long wavelengths"], "in_general": "Perturbation theory gives the electronic permittivity and, except in most magnets, the Born charges. Where it can't take the ground state's functional, another stands in. Harmonic vibrations give the ions' part. Against measurements, r²SCAN's electronic permittivity was typically 5% off (HSE06's 2%), at worst 31% high or 66% low, and the top frequency 3%. Across 120 crystals, r²SCAN's static permittivity was typically 4% off below 20, and 21% above. Our DFT code gives the electrons' response and force constants. A repeat uses VASP. Our own scripts take slopes where runs give only forces or Berry phases, impose symmetry and sum rules, find the modes, and apply Gonze and Lee's formulas."}, "notes": ["Our DFT code calculated the response to a field by perturbation theory in r²SCAN, and the vibrations at Γ from displacements in r²SCAN+D4, for the relaxed crystal."], "values": {"electronic_permittivity": "4.23 (in r²SCAN)", "static_permittivity": 15.6, "refractive_index": "2.056 (in r²SCAN)", "birefringence": "0 (in r²SCAN)", "lowest_optical_vibration_at_Γ_in_cm⁻¹": 51, "highest_vibration_at_Γ_without_the_longitudinal_shift_in_cm⁻¹": 819, "highest_vibration_at_Γ_with_the_longitudinal_shift_in_cm⁻¹": 819}, "structure": {"cell": {"a": 10.491}, "sites": [["Bi", "16c", 0.0853, 0.0853, 0.0853], ["Ge", "12a", 0.375, 0, 0.25], ["O", "48e", 0.0383, 0.1242, 0.6798]], "relaxed_in": "r²SCAN+D4", "starting_structure": "a measured one from the Crystallography Open Database"}, "notes_on_the_results": {"notes": ["Electronic permittivity ε∞, with the ions held: 4.23. Well below the gap and above the vibrations, the mean gives a refractive index of 2.056.", "Born charges in e, as means over directions: Bi +4.29 (principal values +3.56, +4.66 and +4.66), Ge +3.70, O −2.36 (principal values −3.47, −2.46 and −1.14).", "Static permittivity, with the ions free and the cell held: 15.6. Of the 11.4 that the ions add to the mean, 4.70 comes from the vibration at 151 cm⁻¹ (kinetic energy 42% O, 31% Ge and 26% Bi), 1.78 from that at 360 cm⁻¹ (70% O and 29% Ge) and 1.70 from that at 180 cm⁻¹ (65% O and 30% Ge). The lowest vibration that adds 0.1 or more is at 65 cm⁻¹ (87% Bi), and adds 1.12. The polar vibrations' mean frequency, weighted by what each adds and taken over inverse squares, is 144 cm⁻¹.", "Optical vibrations at Γ, without the longitudinal shift, run from 51 to 819 cm⁻¹, and number 111. The lowest one's kinetic energy is 79% Bi and 16% O, and the highest one's 99% O. With the field that a long polar wave brings, the polar vibrations reach 816 cm⁻¹ at most, so the highest frequency is still the 819 of one that isn't polar."]}, "run_times": {"this_calculation": ["Our DFT code, r²SCAN+D4 finite-difference Γ-point phonons with their ground state (38 atoms, 3×3×3 k-mesh): 2.6 min on 16 vCPUs (AMD EPYC).", "Our DFT code, r²SCAN DFPT permittivity and Born charges with their ground state (38 atoms, 3×3×3 k-mesh): 80 s on 16 vCPUs (AMD EPYC).", "Together these used 63 vCPU-minutes."]}}